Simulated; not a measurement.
{"formula": "Pa4AmO10", "space_group": "R-3m", "property": "band gap", "method": {"name": "HSE06, without phonons or spin–orbit coupling", "program": "dft", "known_error": "In our tests HSE06 left no gap in two magnets that are measured to have one of about 1 eV or more."}, "notes": ["The calculation keeps the crystal's symmetry, so it could miss a gap that needs orbitals or charges to order, or atoms to pair.", "The remaining notes are on the crystal's structure and ground state.", "Nearly all the compounds of Am from which the hull is built are copies of like elements' compounds, so a missing competing phase is likelier than usual.", "Few compounds of Pa have been made, so a missing competing phase is likelier than usual.", "A partly filled 5f shell has several states in r²SCAN, and a calculation can end in one that is up to 0.1 eV per atom above the lowest, with another gap and another ranking of the magnetic orders. In our tests against measurement, r²SCAN bound trivalent americium too weakly, by about 0.8 eV for each Am atom, and tetravalent by 0.4. So it can make americium divalent where it really isn't.", "r²SCAN can give a metal moments that are too large, or that the real one lacks, and can choose the wrong order."], "caution": "The crystal's structure or ground state is in some doubt; see the notes after the results.", "values": {"band_gap_eV": 0.0}, "structure": {"cell": {"a": 3.876, "c": 47.001}, "sites": [["Pa", "6c", 0, 0, 0.2002], ["Pa", "6c", 0, 0, 0.3996], ["Am", "3a", 0, 0, 0], ["O", "6c", 0, 0, 0.0535], ["O", "6c", 0, 0, 0.1503], ["O", "6c", 0, 0, 0.2496], ["O", "6c", 0, 0, 0.354], ["O", "6c", 0, 0, 0.4507]], "relaxed_in": "r²SCAN", "starting_structure": "a guess, made by putting other elements into another crystal's structure, with its cell estimated from like compounds, by learned potentials and a fit to DFT's volumes"}, "ground_state": {"method": "r²SCAN", "program": "dft", "energy_above_hull_meV_per_atom": 21, "band_gap_eV": 0.0, "band_gap_with_spin_orbit_eV": 0.0, "magnetic_order": "ferrimagnetic", "kind_of_order_is_decided_in_this_method": false}, "notes_on_the_results": {"notes": ["It isn't counted as a half-metal in HSE06: the minority spin has a gap of 0.64 eV, but the Fermi level lies at or beyond its lower edge.", "The remaining notes are on the crystal's structure and ground state.", "The crystal lies 21 meV per atom above another structure of this formula, one built by analogy in space group I4/m.", "The ground state's moments on protactinium and americium are the spins alone, without the orbital moments that spin–orbit coupling brings. The real moments on protactinium and americium, and their order, may be quite different, or they may vanish.", "The magnetic order is undecided, since the lowest states are too close to rank with confidence.", "r²SCAN puts the filled 5f levels of protactinium and americium too high and the empty ones too low, which can close a gap, and then makes its magnetic order unreliable. Such salts are usually insulators, so the real crystal may well have a gap.", "Spin–orbit coupling takes the ground state's density of states at the Fermi level from 0.50 to 0.78 per eV per atom. So large a change may come from a sharp peak, and is then unreliable."]}, "run_times": {"this_property": ["HSE06 single point with band energies, unfinished (15 atoms, 100 k-points, bands at 7 k-points, spin-polarised): 5.0 h on 16 vCPUs (Intel Xeon).", "PBEsol+U single point, 3 runs (15 atoms, 16 k-points, spin-polarised): 20 s to 4.3 min each on 4 vCPUs (Intel Xeon), summing to 5.3 min.", "PBEsol+U search for the lowest filling of the orbitals (15 atoms, 16 k-points, spin-polarised, light settings): 11 min on 4 vCPUs (Intel Xeon).", "HSE06 single point with band energies (15 atoms, 100 k-points, bands at 7 k-points, spin-polarised): 29 min on 16 vCPUs (AMD EPYC).", "Together these used 89 vCPU-hours."]}}